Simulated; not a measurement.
{"formula": "Ca4AuSn3", "space_group": "P4/mmm", "property": "optical response and colour of a metal", "method": {"name": "r²SCAN", "program": "dft", "known_error": "In our tests on 21 metals, its reflectance near 633 nm missed the measured one by 4 percentage points in the median, but by 19 to 28 in copper, TiN and AuAl₂, and in an earlier test by 38 in VN."}, "notes": ["The spectrum is that of independent particles, without local fields or spin–orbit coupling. The free electrons' damping isn't calculated, but taken as 0.1 eV. The transitions between bands are smeared by 0.1 eV, and their lifetimes, which would smooth peaks and dips, are left out.", "A reflectance is a flat surface's at normal incidence, and the colour is that of its mirror reflection in daylight. They and ε are means over polarisations. The film is free-standing and has that mean ε, and the sunlight is AM1.5G. The sphere is far smaller than the wavelength, and a value for a range is a mean over photon energy. The dip is the lowest clear local minimum from 390 to 750 nm, and its place is only rough.", "The lowest plasmon is taken as the first energy at which ε₁ rises through zero with an ε₂ under 2, or under 5 if that zero is sharp. The strongest peak of energy loss can lie far higher. Over 8 eV ε₁ often grazes zero, so the plasmon can be many eV wide, and another zero could have counted. Its energy hasn't been tested against measurement."], "structure": {"cell": {"a": 3.552, "c": 16.997}, "sites": [["Ca", "2g", 0, 0, 0.108], ["Ca", "2g", 0, 0, 0.3671], ["Au", "1c", 0.5, 0.5, 0], ["Sn", "1d", 0.5, 0.5, 0.5], ["Sn", "2h", 0.5, 0.5, 0.2367]], "relaxed_in": "r²SCAN", "starting_structure": "a calculated one from the Alexandria database"}, "values": {"unscreened_plasma_energy_of_free_electrons_eV": 5.56, "least_unscreened_plasma_energy_over_polarisations_eV": 2.31, "polarisation_of_plasmon_and_onset": "across c", "lowest_plasmon_eV": 11.85, "interband_onset_eV": null, "reflectance_percent": {"450 nm": 39, "550 nm": 61, "633 nm": 69, "650 nm": 71}, "permittivity_at_633_nm": {"ε1": -7.2, "ε2": 11}, "dip_in_reflectance": {"wavelength_nm": 450, "reflectance_percent": 39}, "interband_ε2": {"0.5 eV": 50, "0.75 eV": 26, "1 eV": 23, "1.25 eV": 19, "1.5 eV": 13, "2 eV": 10, "3 eV": 8.3, "5 eV": 6.1}, "plasmonic_quality_−ε1/ε2_at_633_nm": 0.67, "colour_CIELAB": {"L*": 83, "a*": 0, "b*": 20, "C*": 20}, "sunlight_absorbed_by_an_opaque_piece_percent": 33, "daylight_through_a_10_nm_film_percent": 42, "width_of_hyperbolic_range_eV": 0.0, "absorption_of_a_small_sphere_in_water_um2_per_um3": {"400 to 700 nm": 30, "700 to 1350 nm": 3.5}, "mean_interband_ε2_from_800_to_2500_nm": 24}, "ground_state": {"method": "r²SCAN", "program": "dft", "energy_above_hull_meV_per_atom": 51, "magnetic_order": "none"}, "notes_on_the_results": {"notes": ["The free electrons' plasma energy is 5.56 eV (6.6 across c and 2.3 along c). The plasmon is given for light polarised across c, where the crystal conducts best. With the transitions between bands, the lowest plasmon lies at 11.85 eV, where that polarisation's ε₁ rises through zero and ε₂, with the free electrons' part, is 0.44.", "Up to 8 eV, the mean ε₂ of the transitions between bands has a local peak of 8.4 at 3.4 eV. For light polarised across c, the ε₂ of the transitions between bands is already over 1 at 0.3 eV, the lowest energy that is looked at, so no onset is given. A clear window, in which it stays under 1 just above the plasmon, is looked for only where the plasmon lies under 5 eV.", "At 633 nm, by axis, ε is −10 + 5.7i across c and −0.58 + 21i along c. Depending on the polarisation, it reflects 77% across c and 55% along c, a contrast of 22 points.", "Between 0.5 and 5 eV, a small sphere of it in water absorbs with its most prominent peak at 2.55 eV, where its cross-section for each volume is 47 μm² per μm³ and ε is −3.0 + 4.7i for the polarisation that absorbs most. By 5 eV that cross-section has risen further, to 84. The sphere's plasmon needs ε₁ near −3.5 and a small ε₂.", "From 0.75 eV to 1.91 eV, ε₁ is negative for one polarisation and positive for another, and that is the widest of several such stretches. But to count as hyperbolic it has to be larger in size than ε₂ in both, and no such range is 0.05 eV wide. Within that stretch it comes nearest at 0.96 eV, where ε is −47 + 30i across c and 15 + 17i along c."]}, "run_times": {"this_property": ["r²SCAN single point with independent-particle optics (8 atoms, 288 k-points, 134 bands, k·p interpolation between the k-points): 80 s on 4 vCPUs (AMD EPYC)."]}}